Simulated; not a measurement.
{"formula": "KTlHfF6", "space_group": "P-31c", "property": "band gap", "method": {"name": "HSE06, without phonons or spin–orbit coupling, but for the values that name the coupling", "program": "dft", "known_error": "In our tests on ten halides of Tl or Pb, HSE06 without spin–orbit coupling missed the measured gap by 0.3 eV on average, either way."}, "notes": ["The change that spin–orbit coupling makes to the gap is from HSE06 made self-consistent with it.", "In our tests on five halides of Tl or Pb, HSE06's gap with the coupling was 0.4 to 1.0 eV narrower than the measured one."], "values": {"band_gap_eV": 6.04, "gap_type": "direct", "valence_top_at": "Γ", "conduction_bottom_at": "Γ", "least_direct_gap_eV": 6.04, "band_gap_with_spin_orbit_eV": 5.83, "least_direct_gap_with_spin_orbit_eV": 5.83}, "structure": {"cell": {"a": 6.483, "c": 9.742}, "sites": [["K", "2c", "1/3", "2/3", 0.25], ["Tl", "2b", 0, 0, 0], ["Hf", "2d", "2/3", "1/3", 0.25], ["F", "12i", 0.0735, 0.4114, 0.6359]], "relaxed_in": "r²SCAN", "starting_structure": "a calculated one from the Alexandria database"}, "ground_state": {"method": "r²SCAN", "program": "dft", "energy_above_hull_meV_per_atom": 44, "band_gap_eV": 5.24, "band_gap_with_spin_orbit_eV": 5.02, "magnetic_order": "none"}, "run_times": {"this_property": ["HSE06 single point with band energies (18 atoms, 18 k-points, bands at 3 k-points): 25 s on 16 vCPUs (Intel Xeon).", "HSE06 single point (18 atoms, 12 k-points): 10 s on 16 vCPUs (Intel Xeon).", "HSE06+SOC single point (18 atoms, 12 k-points): 46 s on 16 vCPUs (AMD EPYC).", "Together these used 22 vCPU-minutes."]}}